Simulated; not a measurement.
{"formula": "La2ZnPtO6", "space_group": "P2_1/c", "property": "point defect", "of": {"defect": "Al on Zn's site"}, "method": {"name": "r²SCAN supercell at one k-point, searched from several starting structures in PBEsol, relaxed in VASP, given its energies by single points in our DFT code, corrected for its size, and set against HSE06's band edges", "program": "VASP 6.6.1 for the supercells' structures, with our DFT code for their energies, our DFT code for the band edges and the permittivity, and pydefect 0.10.1 for the correction", "known_error": "Twenty donors' levels were 0.15 eV from measured ones on average, but the seven deeper than 0.1 eV were 0.4 off and the worst 1.4; formation energies were 0.5 eV off for Schottky and Frenkel pairs, nearly all in halides, and a like calculation of neutral oxygen vacancies was 0.8 eV off. All those tests but the oxygen vacancies' had VASP's energies for the supercells, and not our DFT code's. The cells weren't relaxed again in our DFT code, which would usually change the energies only slightly. A capture's relaxation and emission peak are more sensitive to that."}, "notes": ["Charges from +1 to −1 were calculated, in a supercell of 80 atoms whose images lie 11.2 Å apart. There, at one mean-value k-point, away from Γ, VASP relaxed eleven defect structures with PBEsol, and then, with r²SCAN, the best at each charge that the defect held. A relaxation stops, often at its first step in the second functional, once it is predicted to gain under 4 meV more in the first or 8 meV in the second, and that gain is counted. One that runs out of steps may have up to 50 meV left. The size correction (after Kumagai and Oba) uses a static permittivity of 20 to 21 by axis.", "The remaining notes are on the crystal's structure and ground state.", "The gap of an oxide of Zn, Cd, In or tetravalent Sn in r²SCAN is often half the real one."], "caution": "Some of these results are doubtful; see the notes after them.", "values": {"host_band_gap_eV": 3.35, "stable_charges": [1, 0, -1], "transition_levels": [{"charges": "+1/0", "above_valence_band_eV": 2.5, "below_conduction_band_eV": 0.84, "kind": "electron localised at the defect"}, {"charges": "0/-1", "above_valence_band_eV": null, "below_conduction_band_eV": null}], "formation_energy_with_fermi_level_at_valence_band_top_eV": {"+1": -0.7, "0": 1.8, "-1": 4.59}, "formation_energy_with_fermi_level_in_mid_gap_eV": 0.97, "growth_for_these_energies": {"favours_the_defect": "most", "chemical_potentials_from_elements_at_0_K_eV": {"Al": -7.2, "Zn": -2.44}, "in_equilibrium_with": ["O₂ gas at 1000 K and 1 bar", "solid La₂Pt₂O₅ (structure by analogy)", "solid LaAlO₃ from the Materials Project"]}, "unpaired_electrons": {"+1": 0, "0": 1, "-1": 0}, "capture_of_a_carrier": {"charge_before": 0, "captures": "hole", "zero_phonon_line_eV": 2.5, "relaxation_energy_eV": 0.91, "mean_phonon_energy_meV": 53, "huang_rhys_factor": 17.3, "classical_barrier_to_nonradiative_capture_eV": 0.69, "emission_peak_if_radiative_eV": 1.59, "emission_width_at_300_K_eV": 0.59}}, "structure": {"cell": {"a": 5.591, "b": 5.7, "c": 9.703, "beta": 125.19}, "sites": [["La", "4e", 0.2607, 0.0494, 0.7495], ["Zn", "2a", 0, 0, 0], ["Pt", "2d", 0.5, 0, 0.5], ["O", "4e", 0.1648, 0.0213, 0.2525], ["O", "4e", 0.2553, 0.7037, 0.0464], ["O", "4e", 0.3462, 0.2106, 0.0475]], "relaxed_in": "r²SCAN", "starting_structure": "a calculated one from the Open Quantum Materials Database"}, "ground_state": {"method": "r²SCAN", "program": "our DFT code", "energy_above_hull_meV_per_atom": 0, "magnetic_order": "none"}, "notes_on_the_results": {"notes": ["Aligned by the mean electrostatic potential, HSE06's valence-band top lies 0.87 eV below r²SCAN's, and its conduction-band bottom 0.42 eV above r²SCAN's, whose gap is 2.06 eV with the supercell's settings. These values leave out spin–orbit coupling, which narrows the ground state's gap by 0.10 eV. Unless it is said below, a deep level stays put while those edges move, so its depth changes by that edge's shift.", "The formation energies and levels are from single points in our DFT code with r²SCAN, at the same k-point, on the structures that VASP relaxed: the perfect cell's and the defect's at charges of +1, 0 and −1, and also as the trapped electron distorts it. The elements' energies are our DFT code's too, as the chemical potentials are. The structures, the spins, the orbitals that decide which states count and the relaxation that follows a capture are VASP's. So are r²SCAN's own gap and band edges above, and the energy by which the perfect crystal traps a carrier, which therefore compares only roughly with the energies here.", "At the level (+1/0) the electron is localised on a single Pt (one with 6 O neighbours). Its energy is taken from the orbital that it fills, in the distorted cell with that orbital empty, since r²SCAN would spread it out, and moves with the conduction-band bottom from r²SCAN to HSE06. The level (0/−1) isn't settled, since if the localised electron comes out too deep, it comes out too near the conduction band. The crossing (+1/−1) doesn't depend on that, and lies 2.65 eV above the valence-band top.", "At a charge of +1, it has 6 O at 1.94 to 1.96 Å, where Zn had 6 O at 2.07 to 2.09 Å. At a charge of −1, it has 6 O at 1.76 to 2.02 Å, where Zn had 6 O at 2.07 to 2.09 Å. At a charge of 0 the defect has the localised electron. 50% of its orbital is on one Pt, with 28% in all on two O nearby. The Pt's 6 bonds to O, of 2.03 to 2.09 Å, lengthen by between 0.01 and 0.22 Å.", "At a charge of 0 the defect can capture a hole from the valence-band top, which frees 2.50 eV. The atoms then move, by 2.4 amu^½ Å in mass-weighted distance, and give 0.91 eV to phonons, so the emission peaks at 1.59 eV. Of that relaxation, 0.21 eV is the correction for the cell's size, mostly for the ions' polarisation beyond it. The motion and its forces are only those within the cell. By the forces that set off that motion, the phonons' mean energy is 53 meV, and so the Huang–Rhys factor is 17. That makes the band 0.52 eV wide at half its height in the cold, and 0.59 eV at 300 K. The two states' parabolas cross 0.69 eV up, which is the classical barrier to capture without light. Any error in HSE06's gap passes into these energies. Stiff modes rule the phonons' mean energy, so the Huang–Rhys factor is a lower bound. The hole is taken from its band's edge, though by this method it first traps itself in this crystal, by perhaps 0.25 eV, which would lower the zero-phonon line by as much. In our tests in GaN, this method's emission peaks were 0.15 to 0.9 eV too low.", "At a charge of −1 the extra electrons spread widely from each of the search's usual starting structures that settled in PBEsol, whose conduction band lies too low. So four distorted starting structures were relaxed again at a k-point where that band lies 0.17 eV higher. The lowest structure that kept those electrons localised was relaxed in r²SCAN at the usual k-point, and kept them there too.", "By this method an electron also traps itself in the perfect crystal, by 0.44 eV, so no more than the rest of its depth binds it to the defect.", "These numbers aren't settled, and are only for information. Counted from the valence-band top, the runs put the level (0/−1) at 2.79 eV.", "O₂ is taken as no richer than at 1000 K and 1 bar, and all else is at 0 K. With the Fermi level less than 0.70 eV above the valence-band top its energy is below zero, so it would form until it had pushed the Fermi level back.", "The charge 0 is stable by only 0.14 eV, which is within this method's error, so it may not be stable at all. Only the nearest neighbours are listed, so longer bonds may be left out. In such a compound of Pt, HSE06's gap may be too wide as well as too narrow, and the levels' depths err with it. The edges' error also passes into the formation energies of charged states, and of those with a shallow or localised carrier."]}, "run_times": {"this_property": ["Our DFT code, r²SCAN single point, 6 runs: from 14 s (20 atoms, 36 k-points) to 61 s (80 atoms, 1 k-point, spin-polarised) on 4 vCPUs, summing to 3.5 min.", "Our DFT code, HSE06 single point (20 atoms, 32 k-points): 90 s on 16 vCPUs (AMD EPYC).", "Our DFT code, r²SCAN single point with band energies, 2 runs (20 atoms, 72 k-points): 20 s (bands at 4 k-points) and 38 s (bands at 14 k-points) on 4 vCPUs.", "Our DFT code, r²SCAN DFPT Γ-point phonons, permittivity and Born charges with their ground state (20 atoms, 75 k-points, further k-points of its own for the field's response): 84 s on 16 vCPUs (AMD EPYC).", "pydefect, finite-size charge corrections, 17 runs: 2 to 4 s each on 4 vCPUs, summing to 49 s.", "Its runs, timed or not, include those on the perfect crystal, and any on an element, but not those behind its hull of competing phases."]}}